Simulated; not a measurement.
{"formula": "MgHfO3", "space_group": "R3c", "property": "relaxed structure and formation energy", "method": {"name": "r²SCAN", "program": "dft", "known_error": "On oxides and halides in our tests, it missed measured formation enthalpies by 0.07 eV per atom and volumes by 1% on average. Its competing phases and elements may have used one too. Put on one zero, their energies agreed within 0.13 meV per atom in nine of ten, but about one magnetic run in fifty ended in another state."}, "notes": ["A learned potential took the relaxation's first steps, and DFT finished it. No distortion of lower symmetry was looked for, except any that an order of spins or orbitals brings, so the crystal may be unstable against one.", "The values with spin–orbit coupling rest on a further run, with no atom moved. All the others leave it out.", "The hull is built from a list of measured and predicted phases of these elements, in the same method. Most of those were relaxed by a learned potential and then loosely by DFT, which in a few left the potential's cell as it was.", "In our tests the cohesive energies of 22 transition metals missed by 0.4 eV per atom on average, and a compound carries its elements' errors in proportion.", "The formation energy is relative to hcp Mg, hcp Hf and O₂ molecules.", "The gap in r²SCAN is typically 20 to 30% too narrow, by our tests."], "values": {"formation_energy_eV_per_atom": -3.438, "energy_above_hull_meV_per_atom": 32, "cohesive_energy_eV_per_atom": 6.76, "band_gap_eV": 5.91, "gap_is_direct": false, "least_direct_gap_eV": 5.93, "density_g_per_cm3": 7.33, "volume_Å3_per_atom": 11.36, "magnetic_order": "none", "formation_energy_with_spin_orbit_eV_per_atom": -3.436, "band_gap_with_spin_orbit_eV": 5.84, "least_direct_gap_with_spin_orbit_eV": 5.89, "dimensions_of_bonding": 3, "is_polar": true, "nearest_neighbours_Å": {"Hf–O": 2.03, "Mg–O": 2.05}, "neighbours": {"Mg": "6 O (3 at 2.05 and 3 at 2.20 Å) [MgO₆ octahedron, angles 77 to 104°]", "Hf": "6 O (3 at 2.03 and 3 at 2.16 Å) [HfO₆ octahedron, angles 79 to 102°]", "O": "2 Hf at 2.03 and 2.16 Å and 2 Mg at 2.05 and 2.20 Å"}, "shortest_distances_of_other_pairs_Å": {"Mg–Hf": 2.99, "Mg–Mg": 3.85, "Hf–Hf": 3.85}, "lowest_mixture_of_other_formulas": [{"formula": "HfO2", "space_group": "P2_1/c", "share_of_atoms": 0.6, "formation_energy_eV_per_atom": -3.802, "structure_is_from": "the Materials Project"}, {"formula": "MgO", "space_group": "Fm-3m", "share_of_atoms": 0.4, "formation_energy_eV_per_atom": -2.973, "structure_is_from": "the Materials Project"}], "energy_above_that_mixture_meV_per_atom": 32}, "structure": {"cell": {"a": 5.262, "c": 14.206}, "sites": [["Mg", "6a", 0, 0, 0], ["Hf", "6a", 0, 0, 0.2106], ["O", "18b", 0.0345, 0.3618, 0.2739]], "relaxed_in": "r²SCAN", "before_relaxation": {"source": "a calculated one, made by putting other elements into a structure from the Materials Project or the Crystallography Open Database and relaxing it with the learned potential PET-OMat", "space_group": "R3c", "cell": {"a": 5.305, "c": 14.276}, "sites": [["Mg", "6a", 0, 0, 0], ["Hf", "6a", 0, 0, 0.2111], ["O", "18b", 0.0371, 0.3598, 0.2756]]}}, "notes_on_the_results": {"notes": ["Through its 6 O, Mg shares a face with 1 Hf, edges with 3 Hf, and corners with 6 Mg (Mg–O–Mg 130°) and 3 Hf. Through its 6 O, Hf shares a face with 1 Mg, edges with 3 Mg, and corners with 3 Mg and 6 Hf (Hf–O–Hf 133°).", "Another structure of this formula, one built by analogy with a form of MgTiO₃, in space group R-3, lies 24 meV per atom above the crystal.", "The relaxed crystal is itself among the listed phases, one from Alexandria.", "No moments survive from a start with parallel spins.", "The band gap is indirect, from a point near k = (0.01, 0.04, 0.37) to Γ. At their nearest, the two edges' k-points lie 0.18 Å⁻¹ apart. The least direct gap lies at Γ. Here k is in the reciprocal axes of the conventional cell."]}, "run_times": {"relaxation_and_ground_state": ["r²SCAN single point, 3 runs (10 atoms): from 8 s (108 k-points, spin-polarised) to 11 s (7×7×7 k-mesh) on 4 vCPUs (Intel Xeon), summing to 27 s.", "r²SCAN relaxation (10 atoms, 108 k-points, 4 steps): 9 s on 4 vCPUs (Intel Xeon 6975P-C).", "r²SCAN single point with band energies, 3 runs (10 atoms, 108 k-points): from 8 s (bands at 30 k-points) to 21 s (bands at 66 k-points) on 4 vCPUs, summing to 39 s.", "r²SCAN+SOC single point with band energies (10 atoms, 4×4×4 k-mesh, bands at 11 k-points): 19 s on 4 vCPUs (Intel Xeon 6975P-C).", "Together these used 6.3 vCPU-minutes."]}}